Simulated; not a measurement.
{"formula": "YAlSe3", "space_group": "Pm", "property": "orbital make-up of the electronic states", "method": {"name": "r²SCAN+rVV10, with Löwdin's projections of the states", "program": "our DFT code", "known_error": "In our tests on 61 crystals, our DFT code and VASP agreed within 0.05 eV on a centre and 1 point on a share nine times in ten, but another choice of orbitals often changes a share by 10 to 60% of itself, and typically moves a centre by 0.1 eV, or by 0.3 for an early metal's d and 0.7 for a metal's p."}, "notes": ["Our DFT code projects the states on free atoms' orbitals, made orthogonal by Löwdin's method, and our own script averages over energy, so counts and shares are approximate.", "A shell's centre is the mean energy of the middle 80% of its filled states, over all its element's atoms, and its marks are the means around their 10% and 90% points. Its count includes its share of the bonds, so a formally empty shell has one too.", "Energies are from the valence-band top, and states are counted down to −17 eV. A shell may have gaps between its marks, so its centre is a mean and needn't be a level. Weight in a distant band can pull a mark far out, and the centre too.", "The shares of the highest filled and the lowest empty state are means over any states that are degenerate with them. Those within 0.3 eV can differ, since a flatter band nearby can outweigh that state.", "The rest of the states lies in shells that aren't named, such as most elements' outer s, or in no orbital, as between the atoms. Most metals' empty p shells aren't projected on, so their neighbours' counts and shares take in part of that weight.", "The d shell of Y is wide enough to take in part of the neighbours' states, so its weight in the filled states can be too high.", "These states are calculated without spin–orbit coupling, which would split Se 4p.", "The remaining notes are on the crystal's structure and ground state.", "The gap in r²SCAN+rVV10 is typically 20 to 30% too narrow, by our tests."], "caution": "The crystal's structure or ground state is in some doubt; see the notes after the results.", "values": {"filled_shells": {"Y 4d": {"electrons_per_atom": 1.8, "centre_eV": null, "lower_mark_eV": null, "upper_mark_eV": -0.7}, "Al 3p": {"electrons_per_atom": 1.7, "centre_eV": null, "lower_mark_eV": null, "upper_mark_eV": -1.8}, "Se 4p": {"electrons_per_atom": 4.6, "centre_eV": -2.11, "lower_mark_eV": -4.2, "upper_mark_eV": -0.7}}, "shares_within_0.3_eV_of_the_valence_band_top_percent": {"Se 4p": 87, "Y 4d": 7, "Al 3p": 2, "the rest": 4}, "shares_within_0.3_eV_of_the_conduction_band_bottom_percent": {"Y 4d": 64, "Se 4p": 13, "Al 3p": 6, "the rest": 17}, "shares_of_the_highest_filled_state_percent": {"Se 4p": 90, "Y 4d": 4, "Al 3p": 2, "the rest": 3}, "shares_of_the_lowest_empty_state_percent": {"Y 4d": 74, "Se 4p": 14, "the rest": 13}}, "structure": {"cell": {"a": 7.271, "b": 3.862, "c": 10.435, "beta": 106.99}, "sites": [["Y", "1a", 0, 0, 0], ["Y", "1a", 0.2979, 0, 0.378], ["Al", "1b", 0.4366, 0.5, 0.0087], ["Al", "1b", 0.58, 0.5, 0.6494], ["Se", "1a", 0.4835, 0, 0.1542], ["Se", "1a", 0.7009, 0, 0.5586], ["Se", "1b", 0.0498, 0.5, 0.2097], ["Se", "1b", 0.136, 0.5, 0.8523], ["Se", "1b", 0.246, 0.5, 0.5571], ["Se", "1b", 0.6823, 0.5, 0.8941]], "relaxed_in": "r²SCAN+rVV10", "starting_structure": "a calculated one from the Alexandria database"}, "ground_state": {"method": "r²SCAN+rVV10", "program": "our DFT code", "energy_above_hull_meV_per_atom": 65, "magnetic_order": "none"}, "notes_on_the_results": {"notes": ["Part of Y 4d lies far down, among the s bands, which pull its lower mark down to −10.5 eV, and can pull its centre too, which comes out at −2.81 eV, so neither is given as a value.", "Part of Al 3p lies far down, among the s bands, which pull its lower mark down to −12.8 eV, and can pull its centre too, which comes out at −5.77 eV, so neither is given as a value.", "The remaining notes are on the crystal's structure and ground state.", "Another structure of this formula, one from Alexandria in space group Pm too but with its atoms arranged differently, lies 40 meV per atom below the crystal."]}, "run_times": {"this_property": ["Our DFT code, r²SCAN+rVV10 single point with density of states (10 atoms, 84 k-points, 672-point k-mesh for the density of states): 78 s on 16 vCPUs (Intel Xeon)."]}}